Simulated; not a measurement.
{"formula": "RbBSe3", "space_group": "P2_1/c", "property": "point defect", "of": {"defect": "interstitial H"}, "method": {"name": "r²SCAN+rVV10 supercell at one k-point, searched from several starting structures in PBEsol, corrected for its size, and set against HSE06's band edges", "program": "VASP 6.6.1, with our DFT code for the band edges and the permittivity, and pydefect 0.10.1 for the correction", "known_error": "This sort of defect wasn't checked systematically, but donors' levels deeper than 0.1 eV were 0.4 eV from measured ones on average, and anion vacancies' 0.6 eV, and localised holes were up to 0.8 eV too deep; formation energies were 0.5 eV off for Schottky and Frenkel pairs, nearly all in halides, and a like calculation of neutral oxygen vacancies was 0.8 eV off."}, "notes": ["Charges from +1 to −1 were calculated, in a supercell of 60 atoms whose images lie 10.6 Å apart. There, at one mean-value k-point, away from Γ, VASP relaxed eleven defect structures with PBEsol, and then, with r²SCAN+rVV10, the best at each charge that the defect held. A relaxation stops, often at its first step in the second functional, once it is predicted to gain under 4 meV more in the first or 8 meV in the second, and that gain is counted. One that runs out of steps may have up to 50 meV left. The size correction (after Kumagai and Oba) uses a static permittivity of 6.1 to 9.7 by axis.", "The remaining notes are on the crystal's structure and ground state.", "The gap in r²SCAN+rVV10 is typically 20 to 30% too narrow, by our tests."], "caution": "Some of these results are doubtful; see the notes after them.", "structure": {"cell": {"a": 7.211, "b": 12.312, "c": 6.169, "beta": 105.11}, "sites": [["Rb", "4e", 0.2437, 0.0764, 0.2948], ["B", "4e", 0.1982, 0.7294, 0.1789], ["Se", "4e", 0.0353, 0.6921, 0.8633], ["Se", "4e", 0.2969, 0.5872, 0.3384], ["Se", "4e", 0.4427, 0.6805, 0.6767]], "relaxed_in": "r²SCAN+rVV10", "starting_structure": "a measured one from the Crystallography Open Database"}, "values": {"host_band_gap_eV": 2.5, "stable_charges": [1, 0, -1], "transition_levels": [{"charges": "+1/0", "above_valence_band_eV": 0.65, "below_conduction_band_eV": 1.85}, {"charges": "0/-1", "above_valence_band_eV": 0.75, "below_conduction_band_eV": 1.75, "kind": "hole localised at the defect"}], "formation_energy_with_fermi_level_at_valence_band_top_eV": {"+1": 1.01, "0": 1.67, "-1": 2.42}, "formation_energy_with_fermi_level_in_mid_gap_eV": 1.17, "growth_for_these_energies": {"favours_the_defect": "most", "chemical_potentials_from_elements_at_0_K_eV": {"H": -0.71}, "in_equilibrium_with": ["H₂ gas at 1000 K and 1 bar"]}, "unpaired_electrons": {"+1": 0, "0": 1, "-1": 0}}, "ground_state": {"method": "r²SCAN+rVV10", "program": "our DFT code", "energy_above_hull_meV_per_atom": 0, "magnetic_order": "none"}, "notes_on_the_results": {"notes": ["Aligned by the mean electrostatic potential, HSE06's valence-band top lies 0.33 eV below r²SCAN+rVV10's, and its conduction-band bottom 0.34 eV above r²SCAN+rVV10's, whose gap is 1.82 eV with the supercell's settings. Unless it is said below, a deep level stays put while those edges move, so its depth changes by that edge's shift.", "At the level (0/−1) the hole is localised on a pair of Se that were 2.78 Å apart. Its energy is taken from the orbital that it empties, in the distorted cell with that orbital filled, since r²SCAN would spread it out, and moves with the valence-band top from r²SCAN to HSE06. In our tests holes that spread this far over their neighbours came out 0.2 to 0.3 eV too deep in a cell of the usual size.", "At a charge of +1, it has 1 Se at 1.47 Å. At a charge of −1, it has 1 Se at 1.51 Å, and one Se atom has moved 0.7 Å towards it. At a charge of 0 the defect has the localised hole. It is shared by two Se, which close from 2.78 to 2.60 Å and hold 27% of its orbital each.", "The following capture's numbers are only for information, and aren't settled, since the carrier is loosely trapped, and in GaN such a one's emission came out 0.8 eV too low. At a charge of 0 the defect can capture an electron from the conduction-band bottom, which frees 1.75 eV. The atoms then move, by 5.4 amu^½ Å in mass-weighted distance, and give 0.43 eV to phonons, so the emission peaks at 1.32 eV. Of that relaxation, 0.15 eV is the correction for the cell's size, mostly for the ions' polarisation beyond it. The motion and its forces are only those within the cell. By the forces that set off that motion, the phonons' mean energy is 25 meV, and so the Huang–Rhys factor is 17. That makes the band 0.25 eV wide at half its height in the cold, and 0.37 eV at 300 K. The two states' parabolas cross 1.00 eV up, which is the classical barrier to capture without light. Any error in HSE06's gap passes into these energies.", "H is bonded at −1 as it is at +1, so it isn't a hydride there, and the two electrons are on the host.", "H₂ is taken as no richer than at 1000 K and 1 bar, and all else is at 0 K. With the Fermi level less than 0.08 eV below the conduction-band bottom its energy is below zero, so it would form until it had pushed the Fermi level back.", "The charge 0 is stable by only 0.05 eV, which is within this method's error, so it may not be stable at all. Only its likeliest places were calculated, so a lower one may have been missed. Only the nearest neighbours are listed, so longer bonds may be left out. HSE06 often makes so wide a gap too narrow, by a few tenths of an eV or, in the widest, by over 2 eV, so levels may lie further from one edge or both than is given, and one just inside the true gap may be missed. The edges' error also passes into the formation energies of charged states, and of those with a shallow or localised carrier."]}, "run_times": {"this_property": ["Our DFT code, r²SCAN single point (20 atoms, 18 k-points): 28 s on 4 vCPUs (AMD EPYC).", "Our DFT code, r²SCAN single point (20 atoms, 90 k-points): 13 s on 16 vCPUs (AMD EPYC).", "Our DFT code, r²SCAN single point with band energies, 3 runs (20 atoms, 18 k-points): from 12 s (bands at 24 k-points) to 17 s (bands at 60 k-points) on 16 vCPUs (AMD EPYC), summing to 42 s.", "Our DFT code, r²SCAN single point with band energies (20 atoms, 18 k-points, bands at 12 k-points): 42 s on 4 vCPUs (AMD EPYC).", "Our DFT code, HSE06 single point with band energies (20 atoms, 18 k-points, bands at 4 k-points): 1.8 min on 32 vCPUs (AMD EPYC).", "Our DFT code, r²SCAN single point with band energies (20 atoms, 40 k-points, bands at 4 k-points): 18 s on 4 vCPUs (AMD EPYC).", "Our DFT code, r²SCAN DFPT Γ-point phonons, permittivity and Born charges with their ground state (20 atoms, 40 k-points, further k-points of its own for the field's response): 3.2 min on 16 vCPUs (Intel Xeon).", "pydefect, finite-size charge corrections, 28 runs: 2 to 4 s each on 4 vCPUs (AMD EPYC), summing to 70 s.", "Its runs, timed or not, include those on the perfect crystal, and any on an element, but not those behind its hull of competing phases."]}}